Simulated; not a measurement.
{"property": "capture of carriers at a defect's level", "host": "monoclinic HfO₂", "formula": "HfO2", "space_group": "P2_1/c", "defect": "Lu on a site of Hf next to an interstitial Cu", "symbol": "Lu_Hf–Cu_i", "level": "(0/-1)", "series": ["Capture at the levels of Lu_Hf–Cu_i in monoclinic HfO₂", "Capture at the (0/-1) level of Lu_Hf in monoclinic HfO₂, alone and with a neighbouring defect", "Capture at the (0/-1) level of Cu_i in monoclinic HfO₂, alone and with a neighbouring defect"], "method": "Every value is calculated by DFT, and not measured, in our plane-wave PAW DFT code. Each is under its method's name: the screened hybrid HSE06; DD-r²SCAN, which is r²SCAN with a share of 1/ε∞ = 0.22 of unscreened exact exchange; the middle-range hybrid HISS; or plain r²SCAN, whose gap is too narrow. The cell has 144 sites, on r²SCAN's lattice, with one mean-value k-point and smooth cutoffs centred on 510 eV (HSE06 and HISS) and 540 eV (DD-r²SCAN and r²SCAN). Each charge's start came from a search of many sites, shapes and spins in r²SCAN and HSE06, on an earlier build. HSE06 relaxed those starts. To find two states that a downhill path joins, one charge's structure is then given the other charge and relaxed. Each method relaxed both states at those spins, and followed each along the line through the minima, with closed shells kept unpolarised. Lower electronic states were searched for at both minima's structures, and not at the other points. The points take a looser SCF tolerance than the default, which moved a test's energy by under 0.2 meV. Where the carrier leaves its orbital on the defect, the difference of the two curves is extended as a straight line. Levels have Kumagai and Oba's correction (Phys. Rev. B 89, 195205), and count from that method's own band edges. The ions beyond the cell are added, as a second vibration that a point charge displaces, to the relaxation energies, Huang–Rhys factors, light, barriers and cross-sections. Cross-sections follow Alkauskas, Yan and Van de Walle (Phys. Rev. B 90, 075202), on each method's anharmonic curves. All take HSE06's electron–phonon coupling with the bands within 26 meV of the edge, uncorrected for the cell's charge, and a point charge's Sommerfeld factor at HSE06's harmonic mean mass. That analysis is by our own code. There is no spin–orbit coupling, dispersion term, vibrational entropy or narrowing of the gap by vibrations.", "lab_check": {"result": "This kind missed most of the marks that were set before it was compared with measurements. Only its levels passed. The figures are HSE06's, mostly for Si, Ge and GaN, and no gate oxide or silicon nitride was checked.", "levels": "Passed in HSE06 and DD-r²SCAN, and missed in the other two. 55 of 57 were found, and missed by 0.13 eV on average (10% of the gap), and by up to 0.67. DD-r²SCAN's missed by 0.13, HISS's by 0.18 and r²SCAN's by 0.28. Differences within a host missed by 0.14 eV, which is 90% of their mean size, though those over 0.2 eV had the right sign in 93% of pairs. The only three in oxides (Ga₂O₃ and ZnO) were all about 0.4 eV too shallow (34 to 71% of their depth). HSE06's gaps of GaN and AlN are 8% too narrow, and the other hybrids' 5 to 16% too wide. Oxides' gaps may be further off.", "relaxation_energies": "Missed. 20 were too large by 0.17 eV on average (53% of the measured mean), as an offset and not a factor, and the other hybrids' were larger still. In GaN about 0.07 eV of that comes from how the measured ones are defined. Changes within a host were good to 28%, and those over 0.1 eV had the right sign in 96% of pairs. Ten phonon energies were 37% too low, largely as they leave out the ions beyond the cell.", "light": "Missed. All 16 energies were too low, by 0.45 eV on average (17%; DD-r²SCAN's missed by 12% and HISS's by 11%) and by up to 1.3 in ZnO, though changes over 0.2 eV within a host all had the right sign. Ten widths in GaN were within 11% on average, but their order was unreliable.", "cross_sections": "Missed badly. 30 of 44 got a value. The 16 that release under three times their relaxation energy were off by a median factor of 10, and by up to 10⁵. The other 14 were off by a median factor of about 6,000, and by up to 10¹⁰ or more, nearly all too low, as were all 7 at attractive centres.", "barriers": "Missed. The cross-sections' own had a value for only 11, which missed by 0.02 eV on average, or as much as their size. Of the 16 classical barriers on the curves, 8 were under 0.1 eV, and the rest were 0.12 to 2.3 eV. So a high barrier or a small cross-section here doesn't show that the real capture is slow."}, "known_error": "A random sample, of 69 levels of 25 defects, was repeated in HSE06 in a cell about twice as large, at one k-point. In gaps over 2 eV the levels moved by 0.3% of the gap on average, the relaxation energies by 1.5% of their mean and the barriers by 5% of theirs. In narrower gaps those were 1.3%, 7% and 27%, the last mostly in a few cases. Cross-sections typically moved under twofold, but at worst by over 10⁵ (in Ge). By the later, fuller set of those repeats, about one in nine distances between the minima, and one in seven Huang–Rhys factors, moved by 10% or more. Searching 26 crossings in all coordinates changed their barriers by about 20% of their mean, and lowered 5 by over 0.1 eV. In a small cell, VASP's HSE06 repeated 172 sums of the two relaxation energies to 0.3% of their mean in the wider gaps, and to 0.5% in the narrower. In one more it ended in another electronic state, and was 55% higher. A barrier that rests on an extended curve is rough. Searching 61 defects again, with three times the random moves, found a lower state at 7 of their 183 stable charges (4%).", "definitions": "Q is the mass-weighted distance along the straight line from the higher charge's minimum (x = 0) to the lower's (x = 1). A charge's relaxation energy is its energy at the other's structure above its own minimum. Its phonon energy is from the cell's curvature along Q about that minimum, and its Huang–Rhys factor counts the phonons in its relaxation. A barrier on the curves is the least classical energy at which the two states meet, with the carrier at its band's edge. Tunnelling or a crossing off the line can make a real activation energy far lower, and a repulsive centre's field adds to it. Marcus's is (released − λ)²/4λ, for the mean relaxation energy λ, where the two are within twofold. A capture is inverted if it releases more than the final charge's relaxation energy. Light's energies are vertical ones, between the level and that band's edge. They're given where they lie in the gap and both charges keep the carrier on the defect, and don't show that it glows. A width is at half height, for a Gaussian. It takes one vibration along the line for all those in the cell, and so is narrower than they would give wherever soft and stiff ones both take part. A cross-section is for direct capture by many phonons alone, into one final structure, and is the coefficient over √(3kT/m), with the density-of-states mass. It leaves out capture through excited or hydrogen-like states, other vibrations, Auger capture and light, so a real one can be far larger. The carrier is taken to be in its band, though many oxides trap holes by themselves. A host's atom between the sites, with an empty site beside it, has sometimes just swung aside by about 1 Å, with its bonds whole. A small v is a vacancy.", "notes_with_values_in_HSE06_unless_they_name_another_method": ["In this host HSE06 traps a hole with no defect, about 0.11 eV from its band's edge. So a defect binds one only by as much as its level is deeper than that.", "Some of these results are doubtful; see the notes after them."], "band_gap_eV": {"HSE06": 5.72, "DD-r²SCAN": 6.58, "HISS": 6.58, "r²SCAN": 4.59}, "level_above_valence_band_eV": {"HSE06": 5.18, "DD-r²SCAN": 5.69, "HISS": 5.94, "r²SCAN": 4.32}, "distance_between_the_minima_u½Å": {"HSE06": 2.97, "DD-r²SCAN": 3.06, "HISS": 3.1, "r²SCAN": 2.87}, "longest_move_of_an_atom_Å": {"HSE06": 0.19, "DD-r²SCAN": 0.19, "HISS": 0.19, "r²SCAN": 0.19}, "part_of_each_relaxation_energy_from_ions_beyond_the_cell_eV": 0.28, "states": [{"charge": 0, "net_spin_μB": 0, "structure_in_HSE06": "One Lu lies on a 7-fold site of Hf, with 7 O at 2.19 to 2.30 Å and 1 Cu at 2.69 Å. One Cu lies between the sites, with 4 O at 1.90 to 2.39 Å, 3 Hf at 2.60 to 2.84 Å and 1 Lu at 2.69 Å. Those two atoms are 2.69 Å apart.", "relaxation_energy_eV": {"HSE06": 1.27, "DD-r²SCAN": 1.34, "HISS": 1.39, "r²SCAN": 1.19}, "phonon_energy_meV": {"HSE06": 31, "DD-r²SCAN": 32, "HISS": 32, "r²SCAN": 32}, "Huang_Rhys_factor": {"HSE06": 35.0, "DD-r²SCAN": 37.0, "HISS": 38.0, "r²SCAN": 32.0}}, {"charge": -1, "net_spin_μB": 1, "structure_in_HSE06": "One Lu lies on a 7-fold site of Hf, with 7 O at 2.19 to 2.31 Å and 1 Cu at 2.63 Å. One Cu lies between the sites, with 4 O at 1.95 to 2.34 Å, 3 Hf at 2.59 to 2.73 Å and 1 Lu at 2.63 Å. Those two atoms are 2.63 Å apart.", "relaxation_is_a_rough_one_from_an_extended_curve_in": "HSE06, DD-r²SCAN, HISS and r²SCAN", "relaxation_energy_eV": {"HSE06": 1.02, "DD-r²SCAN": 1.11, "HISS": 1.15, "r²SCAN": 0.99}, "phonon_energy_meV": {"HSE06": 29, "DD-r²SCAN": 30, "HISS": 30, "r²SCAN": 28}, "Huang_Rhys_factor": {"HSE06": 29.0, "DD-r²SCAN": 31.0, "HISS": 32.0, "r²SCAN": 28.0}}], "electron_capture": {"reaction": "Lu_Hf–Cu_i(0) + e⁻ → Lu_Hf–Cu_i(-1)", "centre": "neutral", "energy_released_eV": {"HSE06": 0.54, "DD-r²SCAN": 0.89, "HISS": 0.64, "r²SCAN": 0.27}, "barrier_rests_on_an_extended_curve_in": "HSE06, DD-r²SCAN, HISS and r²SCAN", "barrier_on_the_curves_eV": {"HSE06": 0.07, "DD-r²SCAN": 0.01, "HISS": 0.07}, "Marcus's_barrier_eV": {"HSE06": 0.08, "DD-r²SCAN": 0.02, "HISS": 0.08, "r²SCAN": 0.16}, "absorbed_light_that_frees_the_carrier_eV": {"HSE06": 1.81, "DD-r²SCAN": 2.23, "HISS": 2.02, "r²SCAN": 1.46}, "doubts_on_the_cross_section": "A value over 2.7e-14 cm² passes what s-wave scattering allows at 300 K, so it only shows that the capture is very fast.", "direct_multiphonon_cross_section_at_300_K_cm²": {"HSE06": 3.9e-15, "DD-r²SCAN": 3.2e-14, "HISS": 4.1e-15, "r²SCAN": 1.9e-16}, "its_range_among_the_hybrids_in_decades": 0.9, "in_HSE06": {"coupling_eV_per_u½Å": 0.045, "coupling_taken_at": "Lu_Hf–Cu_i(-1)", "Sommerfeld_factor_at_300_K": 1.0, "coefficient_at_300_K_cm³_per_s": 3.7e-08, "cross_section_cm²": {"150 K": 2.8e-15, "450 K": 4.8e-15}, "its_activation_energy_near_300_K_eV": 0.02}}, "hole_capture": {"reaction": "Lu_Hf–Cu_i(-1) + h⁺ → Lu_Hf–Cu_i(0)", "centre": "attractive", "energy_released_eV": {"HSE06": 5.18, "DD-r²SCAN": 5.69, "HISS": 5.94, "r²SCAN": 4.32}, "barrier_on_the_curves_eV": {"HSE06": "over 2.5", "DD-r²SCAN": "over 2.5", "HISS": "over 2.5"}, "Marcus's_barrier_eV": {"HSE06": "over 2.5", "DD-r²SCAN": "over 2.5", "HISS": "over 2.5", "r²SCAN": 2.4}, "emitted_light_eV": {"HSE06": 3.91, "DD-r²SCAN": 4.35, "HISS": 4.55, "r²SCAN": 3.13}, "its_width_at_0_K_eV": {"HSE06": 0.54, "DD-r²SCAN": 0.56, "HISS": 0.56, "r²SCAN": 0.53}, "doubts_on_the_cross_section": "In HSE06 the capture releases over three times its relaxation energy, where one vibration gives far too little, and other routes usually take over. An attractive centre often captures much faster through its hydrogen-like states.", "direct_multiphonon_cross_section_at_300_K_cm²": {"HSE06": "under 1e-24", "DD-r²SCAN": "under 1e-24", "HISS": "under 1e-24", "r²SCAN": "under 1e-24"}, "in_HSE06": {"coupling_eV_per_u½Å": 0.0047, "coupling_taken_at": "Lu_Hf–Cu_i(-1)", "Sommerfeld_factor_at_300_K": 15.0}}, "agreement_between_methods": {"the_level_lies": {"in the gap's upper half": "HSE06, DD-r²SCAN, HISS and r²SCAN"}, "the_lower_barrier_on_the_curves_is": {"the electron's": "HSE06, DD-r²SCAN, HISS and r²SCAN"}, "the_electron's_capture_is": {"not inverted": "HSE06, DD-r²SCAN, HISS and r²SCAN"}, "the_hole's_capture_is": {"inverted": "HSE06, DD-r²SCAN, HISS and r²SCAN"}, "range_of_λ_among_the_hybrids_as_percent_of_its_mean": 10}, "atoms_in_HSE06": {"orbital_that_takes_the_carrier": "By Löwdin's projections at x = 0.5 and one k-point, which can make like atoms differ, it has 23% on Hf1 (mostly d), 15% on Cu1 (mostly s), 14% on Hf2 (mostly d) and 8% on Hf3 (mostly d), and 5% on the half of the atoms that is furthest from the defect.", "bonds_and_near_distances_that_change_most_Å_from_0_to_-1": ["O3–Cu1 1.987 → 2.228", "Hf2–Cu1 2.840 → 2.688", "Hf4–O3 2.190 → 2.087", "O12–Hf5 2.194 → 2.114", "O14–Hf1 2.109 → 2.175", "O13–Hf1 2.074 → 2.138"], "columns": "atom | place at x = 0, in Å from the defect's middle | move to x = 1, in Å | moments at x = 0 and 1, in μB | Bader charges likewise", "nearest_atoms": ["Lu1 | -1.26 0.07 0.45 | -0.01 0.01 0.01 | 0.00 0.01 | 2.20 2.19", "Cu1 | 1.26 -0.07 -0.45 | -0.04 0.07 0.10 | 0.00 0.21 | 0.62 0.30", "O1 | 0.59 1.25 0.74 | -0.11 0.11 0.12 | 0.00 0.07 | -1.33 -1.33", "O2 | 0.03 -1.60 -0.29 | 0.03 0.04 -0.02 | 0.00 0.00 | -1.35 -1.35", "O3 | 2.84 -0.96 -1.26 | 0.10 -0.11 -0.02 | 0.00 0.07 | -1.38 -1.40", "O4 | -2.79 -1.14 1.45 | 0.00 0.00 0.00 | 0.00 0.00 | -1.41 -1.41", "O5 | -1.82 1.58 -1.07 | 0.00 0.01 0.00 | 0.00 0.00 | -1.41 -1.41", "O6 | -0.36 -0.62 2.37 | -0.01 -0.01 0.00 | 0.00 0.00 | -1.36 -1.36", "O7 | -2.29 1.66 1.64 | -0.02 0.00 0.01 | 0.00 0.00 | -1.40 -1.40", "O8 | -2.29 -1.04 -1.28 | 0.00 0.00 0.00 | 0.00 0.00 | -1.41 -1.42", "O9 | 2.44 -1.10 1.35 | -0.02 0.01 -0.01 | 0.00 0.01 | -1.42 -1.41", "O10 | 1.06 1.98 -1.95 | 0.04 0.12 -0.09 | 0.00 0.04 | -1.36 -1.36", "Hf1 | 2.27 0.52 -2.77 | -0.02 -0.03 0.10 | 0.00 0.19 | 2.72 2.61", "O11 | 0.52 -0.60 -2.93 | -0.01 -0.01 -0.01 | 0.00 0.01 | -1.37 -1.37", "O12 | 3.40 1.55 -1.06 | 0.11 0.02 -0.03 | 0.00 0.05 | -1.41 -1.42", "Hf2 | 1.82 2.69 -0.06 | -0.01 -0.07 -0.04 | 0.00 0.12 | 2.75 2.66", "Hf3 | 4.03 0.07 0.40 | -0.04 0.00 -0.04 | 0.00 0.07 | 2.75 2.72", "Hf4 | 4.44 -2.10 -2.23 | 0.03 -0.01 -0.02 | 0.00 0.02 | 2.77 2.76", "O13 | 1.48 1.14 -4.59 | 0.00 -0.02 0.02 | 0.00 0.00 | -1.36 -1.36", "O14 | 3.82 1.63 -3.69 | 0.00 -0.01 0.00 | 0.00 0.00 | -1.41 -1.41", "Hf5 | 4.45 3.09 -2.23 | 0.00 -0.01 -0.01 | 0.00 0.02 | 2.77 2.76"]}, "curves_in_HSE06": {"columns": "x | Q in u½Å | the cell's energy in eV above its own minimum, of Lu_Hf–Cu_i(0) | of Lu_Hf–Cu_i(-1). Brackets mark a point that the curve leaves out, as one charge's electrons are changing their state there or before it, and a dash one that wasn't obtained.", "points": ["-1.46 | -4.34 | 2.629 | –", "-1.10 | -3.27 | 1.421 | –", "-0.74 | -2.20 | 0.615 | –", "-0.37 | -1.10 | 0.149 | (0.805)", "0.00 | 0.00 | 0.000 | (0.631)", "0.25 | 0.74 | 0.064 | 0.431", "0.50 | 1.49 | 0.253 | 0.207", "0.75 | 2.23 | 0.560 | 0.054", "1.00 | 2.97 | 0.983 | 0.000", "1.41 | 4.18 | 1.906 | 0.153", "1.80 | 5.35 | 3.070 | 0.609", "2.20 | 6.54 | 4.533 | 1.405", "2.62 | 7.79 | 6.348 | 2.603"]}, "host_crystal": {"primitive_cell_Å": ["5.1136 0.0000 -0.0068", "0.0000 5.1816 0.0000", "-0.8647 0.0000 5.2237"], "supercell_matrix": [[-1, 2, -1], [1, 2, 1], [2, -1, -1]], "nearest_image_Å": 12.4, "means_over_directions_in_r²SCAN": {"optical_permittivity": 4.55, "static_permittivity": 17.6, "mean_longitudinal_optical_phonon_meV": 83}, "masses_of_one_band_and_valley_in_HSE06": {"electron": {"density_of_states": 1.6, "harmonic_mean": 1.3}, "hole": {"density_of_states": 3.1, "harmonic_mean": 2.7}}}, "notes_on_the_results": {"notes_with_values_in_HSE06_unless_they_name_another_method": ["Lu_Hf–Cu_i(-1) is never the lowest charge (a negative U), by at least 0.14 eV: 0 and -2 are equal at 5.04 eV from the valence band's edge."]}, "run_times": ["HSE06 relaxation and search for lower electronic states in our DFT code, 3 runs (145 atoms): 32 to 36 s each on one H100.", "HSE06 in our DFT code: both charges' relaxations, the points of both curves, and the searches for lower electronic states (145 atoms): 226 s on one H100.", "HSE06 relaxation of the perfect supercell, and band edges in the primitive cell, in our DFT code (144 atoms): 19 s on one H200.", "HSE06 electron–phonon couplings with the band edges in our DFT code (145 atoms): 116 s on one H100.", "DD-r²SCAN in our DFT code: both charges' relaxations, the points of both curves, and the searches for lower electronic states (145 atoms): 289 s on one H100.", "DD-r²SCAN relaxation of the perfect supercell, and band edges in the primitive cell, in our DFT code (144 atoms): 17 s on one H200.", "HISS in our DFT code: both charges' relaxations, the points of both curves, and the searches for lower electronic states (145 atoms): 282 s on one H100.", "HISS relaxation of the perfect supercell, and band edges in the primitive cell, in our DFT code (144 atoms): 49 s on one H200.", "r²SCAN in our DFT code: both charges' relaxations, the points of both curves, and the searches for lower electronic states (145 atoms): 1,626 s on 32 vCPUs (AMD EPYC 9755).", "r²SCAN relaxation of the perfect supercell, and band edges in the primitive cell, in our DFT code (144 atoms): 20 s on 32 vCPUs (AMD EPYC)."]}